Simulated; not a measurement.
{"formula": "SrCaPd2Sn4", "space_group": "Amm2", "property": "surface energy and work function", "of": {"face": "(0 0 1)", "terminations": ["Ca, with 2 Sn at 0.93 Å beneath it as cut", "Sr, with 2 Sn at 0.97 Å beneath it as cut"]}, "method": {"name": "r²SCAN on a slab", "program": "dft", "known_error": "In our r²SCAN tests, work functions were 0.2 eV too low on average and up to 0.7 (37 faces of 16 crystals), and five elements' mean surface energies within 21% of measurement; compounds' are untested."}, "notes": ["The surface stress is rough: in our test on one face of a metal, it went from 0.8 to 1.9 N/m with the mesh and the thickness.", "The cut breaks 11.9 Ca–Sn (3.66 Å), 11.9 Sr–Sn (3.65 Å), 6.0 Sn–Sn (3.48 Å), 6.0 Sr–Ca (4.05 Å), 3.0 Ca–Pd (3.14 Å) and 3.0 Sr–Pd (3.15 Å) bonds per nm², for the two new faces together.", "The slab's two sides differ, so its energy and stress are their means, and any pair of numbers is in the order of the terminations.", "The slab is bare and stoichiometric. A learned potential (PET-OMat) chose its cut and starting positions, from which r²SCAN relaxed it, with its middle held. A reconstruction may have been missed, and no other thickness was tried.", "The values leave out spin–orbit coupling."], "structure": {"cell": {"a": 7.526, "b": 4.461, "c": 11.567}, "sites": [["Sr", "2a", 0, 0, 0], ["Ca", "2b", 0.5, 0, 0.1305], ["Pd", "2a", 0, 0, 0.2721], ["Pd", "2b", 0.5, 0, 0.8593], ["Sn", "4c", 0.2052, 0, 0.7108], ["Sn", "4c", 0.3002, 0, 0.4163]], "relaxed_in": "r²SCAN", "starting_structure": "a calculated one from the Open Quantum Materials Database", "slab": {"atoms": 24, "thickness_A": 17.4, "surface_cell": {"a": 4.46, "b": 7.53, "gamma": 90.0}}}, "values": {"mean_surface_energy_J_per_m2": 0.58, "work_function_eV": [3.04, 2.46], "mean_tensile_surface_stress_averaged_over_directions_N_per_m": 0.5, "outer_atoms_move_out_from_slab_middle_A": [{"Ca": -0.31}, {"Sr": -0.1}]}, "ground_state": {"method": "r²SCAN", "program": "dft", "energy_above_hull_meV_per_atom": 12, "magnetic_order": "none"}, "run_times": {"this_property": ["The learned potential PET-OMat, first guess at the structure, which DFT may not use (8 atoms): 7 s on 4 vCPUs (Intel Xeon).", "The learned potential PET-OMat, screening and relaxations of candidate slabs, 3 runs (at most 112 atoms): from 28 s (1 face) to 3.8 min (14 faces) on 16 vCPUs, summing to 4.8 min.", "r²SCAN relaxation in a fixed cell, 6 runs (cell with vacuum): from 57 s (24 atoms, 45 k-points, 5 steps) to 2.1 min (32 atoms, 30 k-points, 5 steps) on 16 vCPUs, summing to 7.8 min.", "r²SCAN single point, 10 runs: from 18 s (8 atoms, 1,200 k-points) to 3.8 min (32 atoms, 63 k-points, cell with vacuum) on 16 vCPUs, summing to 18 min.", "Together these used 8.1 vCPU-hours.", "These runs were for 6 cuts of its faces together."]}}